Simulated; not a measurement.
{"formula": "GeSi7O16", "space_group": "P3_121", "property": "orbital make-up of the electronic states", "method": {"name": "r²SCAN, with Löwdin's projections of the states", "program": "our DFT code", "known_error": "In our tests on 61 crystals, our DFT code and VASP agreed within 0.05 eV on a centre and 1 point on a share nine times in ten, but another choice of orbitals often changes a share by 10 to 60% of itself, and typically moves a centre by 0.1 eV, or by 0.3 for an early metal's d and 0.7 for a metal's p."}, "notes": ["Our DFT code projects the states on free atoms' orbitals, made orthogonal by Löwdin's method, and our own script averages over energy, so counts and shares are approximate.", "A shell's centre is the mean energy of the middle 80% of its filled states, over all its element's atoms, and its marks are the means around their 10% and 90% points. Its count includes its share of the bonds, so a formally empty shell has one too.", "What a shell has below the lowest energy that is counted, as in the 2s bands of N, O and F, is left out, so its count can be short.", "Energies are from the valence-band top, and states are counted down to −12 eV, or −17 for Ge 4s. A shell may have gaps between its marks, so its centre is a mean and needn't be a level. Weight in a distant band can pull a mark far out, and the centre too.", "The shares of the highest filled and the lowest empty state are means over any states that are degenerate with them. Those within 0.3 eV can differ, since a flatter band nearby can outweigh that state.", "The remaining notes are on the crystal's structure and ground state.", "The gap in r²SCAN is typically 20 to 30% too narrow, by our tests."], "caution": "Some of these results are doubtful; see the notes after them.", "structure": {"cell": {"a": 9.863, "c": 10.869}, "sites": [["Ge", "3a", 0.2342, 0, "1/3"], ["Si", "3a", 0.7353, 0, "1/3"], ["Si", "3b", 0.236, 0, "5/6"], ["Si", "3b", 0.7286, 0, "5/6"], ["Si", "6c", 0.2319, 0.5015, 0.3364], ["Si", "6c", 0.2345, 0.501, 0.8372], ["O", "6c", 0.0569, 0.8515, 0.28], ["O", "6c", 0.0657, 0.3689, 0.7857], ["O", "6c", 0.0721, 0.3667, 0.2747], ["O", "6c", 0.0735, 0.8663, 0.7739], ["O", "6c", 0.1336, 0.7057, 0.6092], ["O", "6c", 0.1417, 0.7081, 0.1136], ["O", "6c", 0.2057, 0.6379, 0.3937], ["O", "6c", 0.2106, 0.6373, 0.8961]], "relaxed_in": "r²SCAN", "starting_structure": "an ordered model of a disordered alloy, made by putting other elements into a structure from the Materials Project or the Crystallography Open Database and relaxing it with the learned potential PET-OMat"}, "values": {"filled_shells": {"Ge 4s": {"electrons_per_atom": 0.5, "centre_eV": -7.95, "lower_mark_eV": -8.8, "upper_mark_eV": -5.5}, "Ge 4p": {"electrons_per_atom": 1.0, "centre_eV": -4.42, "lower_mark_eV": -6.1, "upper_mark_eV": -1.8}, "Si 3p": {"electrons_per_atom": 0.9, "centre_eV": -4.44, "lower_mark_eV": -6.6, "upper_mark_eV": -1.7}, "O 2p": {"electrons_per_atom": 5.2, "centre_eV": -2.56, "lower_mark_eV": -6.5, "upper_mark_eV": -0.4}}, "shares_within_0.3_eV_of_the_valence_band_top_percent": {"O 2p": 98, "the rest": 1}, "shares_within_0.3_eV_of_the_conduction_band_bottom_percent": {"Ge 4s": 23, "O 2p": 10, "Si 3p": 5, "Ge 4p": 1, "the rest": 62}, "shares_of_the_highest_filled_state_percent": {"O 2p": 99, "the rest": 1}, "shares_of_the_lowest_empty_state_percent": {"Ge 4s": 22, "O 2p": 8, "Si 3p": 1, "the rest": 69}}, "ground_state": {"method": "r²SCAN", "program": "our DFT code", "energy_above_hull_meV_per_atom": 13, "magnetic_order": "none"}, "notes_on_the_results": {"notes": ["The rest of the states lies in shells that aren't named, such as most elements' outer s, or in no orbital, as between the atoms. At the conduction-band bottom it is so large that the named shells are a poor description."]}, "run_times": {"this_property": ["Our DFT code, r²SCAN single point with density of states (72 atoms, 3×3×3 k-mesh, 245-point k-mesh for the density of states): 3.0 min on 16 vCPUs (AMD EPYC)."]}}